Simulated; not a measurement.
{"formula": "Na2HfTe2S", "space_group": "C2/m", "property": "Bader charges", "method": {"name": "r²SCAN+rVV10, with Bader's analysis of the density", "program": "our DFT code", "known_error": "In our tests on over 100 crystals, our DFT code's and VASP's mean charges of an element differed by 0.01 e in the median, and by about 0.3 e at most, in perchlorates, where our DFT code's match a calculation with all the electrons."}, "notes": ["A Bader charge is not an oxidation state: in a salt it's usually smaller, and in an alloy it also counts how the atoms share the space.", "Our own script averages the atoms' charges, and gives any maximum of the density on a bond between two like atoms of a non-metal or metalloid to those atoms.", "The values leave out spin–orbit coupling.", "The remaining notes are on the crystal's structure and ground state.", "Without spin–orbit coupling, a narrow gap in r²SCAN+rVV10 of a compound of Sb, Te, Hg or Tl can be too wide as well as too narrow.", "With spin–orbit coupling a gap in r²SCAN+rVV10 is usually too narrow, so it needn't be nearer the real one than the gap without."], "structure": {"cell": {"a": 7.274, "b": 12.303, "c": 7.445, "beta": 108.63}, "sites": [["Na", "2a", 0, 0, 0], ["Na", "2d", 0, 0.5, 0.5], ["Na", "4g", 0, 0.3571, 0], ["Hf", "4h", 0, 0.1494, 0.5], ["Te", "8j", 0.2449, 0.1814, 0.2664], ["S", "4i", 0.1971, 0, 0.7061]], "relaxed_in": "r²SCAN+rVV10", "starting_structure": "a calculated one from the Open Quantum Materials Database"}, "values": {"mean_charges_e": {"Na": 0.85, "Hf": 2.04, "Te": -1.21, "S": -1.32}, "mean_basin_volumes_Å3": {"Na": 9.8, "Hf": 14.2, "Te": 45.0, "S": 34.0}}, "ground_state": {"method": "r²SCAN+rVV10", "program": "our DFT code", "energy_above_hull_meV_per_atom": 27, "magnetic_order": "none"}, "run_times": {"this_property": ["Our DFT code, r²SCAN+rVV10 single point with Bader charges (12 atoms, 135 k-points): 15 s on 16 vCPUs (Intel Xeon)."]}}